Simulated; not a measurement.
{"formula": "Zr3CoP2", "space_group": "Pnma", "property": "Bader charges", "method": {"name": "r²SCAN, with Bader's analysis of the density", "program": "our DFT code", "known_error": "In our tests on over 100 crystals, our DFT code's and VASP's mean charges of an element differed by 0.01 e in the median, and by about 0.3 e at most, in perchlorates, where our DFT code's match a calculation with all the electrons."}, "notes": ["Sites are numbered by element in the order of the structure's list, and are given only where an element's atoms differ by 0.05 e or more.", "A Bader charge is not an oxidation state: in a salt it's usually smaller, and in an alloy it also counts how the atoms share the space.", "Our own script averages the atoms' charges, and gives any maximum of the density on a bond between two like atoms of a non-metal or metalloid to those atoms.", "Electrons between the atoms, as in an electride, count as an atom's unless the density has a maximum there.", "The remaining notes are on the crystal's structure and ground state.", "r²SCAN puts the magnetic metals Cr, Fe and Co too low in energy beside many of their compounds, so one that has been made can seem unstable, most of all where that element is among its competing phases."], "values": {"mean_charges_e": {"Zr": 1.39, "Co": -0.8, "P": -1.68}, "charges_of_unlike_sites_e": {"Zr1": 1.42, "Zr2": 1.33, "Zr3": 1.42, "P1": -1.79, "P2": -1.58}, "mean_basin_volumes_Å3": {"Zr": 15.1, "Co": 13.8, "P": 20.6}}, "structure": {"cell": {"a": 10.457, "b": 3.685, "c": 10.408}, "sites": [["Zr", "4c", 0.0521, 0.25, 0.1217], ["Zr", "4c", 0.2071, 0.25, 0.7999], ["Zr", "4c", 0.3811, 0.25, 0.0633], ["Co", "4c", 0.131, 0.25, 0.3732], ["P", "4c", 0.3088, 0.25, 0.4968], ["P", "4c", 0.4721, 0.25, 0.8121]], "relaxed_in": "r²SCAN", "starting_structure": "a calculated one from the Alexandria database"}, "ground_state": {"method": "r²SCAN", "program": "our DFT code", "energy_above_hull_meV_per_atom": 8, "magnetic_order": "none"}, "run_times": {"this_property": ["Our DFT code, r²SCAN single point with Bader charges (24 atoms, 240 k-points): 22 s on 16 vCPUs (AMD EPYC)."]}}